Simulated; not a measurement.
{"material": "amorphous Hf₆₄Si₂₄Ta₁₂ oxide", "family": "amorphous high-κ oxides", "design": {"base": "Hf", "second": "Ta", "second_percent": 12, "third": "Si", "third_percent": 24, "fourth": null, "fourth_percent": 0, "nitrogen": 0}, "nominal_atomic_percent": {"Hf": 20.92, "O": 67.32, "Si": 7.84, "Ta": 3.92}, "method": "One cell of this glass, which learned potentials quenched from the melt and DFT then relaxed. One cell's values scatter about the glass's. Springs kept the hot anions from pairing. So fast a quench leaves more disorder than a real glass has, and the composition may really crystallise or unmix. VASP then calculated the cells in r²SCAN+rVV10 at one k-point, without spin. A cell counts as relaxed if no force is over 0.15 eV/Å. A learned potential proposes how the ions follow a strain or a field, and directions in which it slides are pinned. That can leave one cell's modulus a fifth too high. The moduli are Voigt's averages, an upper bound. Neighbours are counted within 1.32 times the cation's usual distance to its three nearest anions, and their means are over the cations. The mean bond length averages each kind of bond's median. The formation energy is from the elements' crystals and molecules, whose runs had their own cutoff and k-meshes, with no correction. The electrons' responses are plain r²SCAN's. The spectrum is of independent electrons on a finer mesh, with the empty bands raised by HSE06's shift. Tauc's line is fitted where α is 30,000 to 200,000 per cm, and no gap is given where it ends well below the cells' lowest transitions. The index is at 633 nm, from ε∞ in a finite field, with that spectrum's dispersion.", "check_against_measurements": {"summary": "Against measurements on dense films and bulk glasses of oxides and oxynitrides, this method's mean error, and its root-mean-square error in a change, were: density 1% low and 5% (45 cases); Young's modulus 18% low and 21% (29 cases); index 1% high and 3% (34 cases); dielectric constant κ 3% low and 37% (76 cases); Tauc gap 13% low and 23% (31 cases, and 1 with no value). Over amorphous materials of all sorts, they were 1% high and 2% for 50 bond lengths, and 1% high and 13% for 53 coordination numbers. No formation energy or thermal conductivity was compared.", "properties": {"density": {"bar": "met", "least_change_taken_as_resolved": "12%"}, "Young's modulus": {"bar": "missed, with an error in a change of 21% (23% among films), against a bar of 11% and 64% for predicting no change", "least_change_taken_as_resolved": "26%"}, "refractive index": {"bar": "missed, with an error in a change of 4.1% among films, against a bar of 3.5% and 19% for predicting no change", "least_change_taken_as_resolved": "7%"}, "dielectric constant κ": {"bar": "missed, with an error in a change of 37% (45% among films), against a bar of 15% and 90% for predicting no change", "least_change_taken_as_resolved": "57%"}, "Tauc gap": {"bar": "missed, with an error in a change of 23%, against a bar of 9% and 39% for predicting no change", "least_change_taken_as_resolved": "26%"}, "mean bond length": {"bar": "missed, with an error in a change of 2.7% among films, against a bar of 2% and 22% for predicting no change", "least_change_taken_as_resolved": "4%"}, "mean coordination number": {"bar": "missed, with an error in a change of 13% (15% among films), against a bar of 10% and 69% for predicting no change", "least_change_taken_as_resolved": "17%"}}}, "atoms_in_the_cell": {"Hf": 21, "O": 68, "Si": 8, "Ta": 4}, "density_g_per_cm3": 7.405, "youngs_modulus_gpa": 103.491, "mean_coordination": 5.788, "mean_bond_length_angstrom": 2.02, "formation_energy_ev_per_atom": -3.417, "static_dielectric_constant": 13.891, "refractive_index": 1.939, "tauc_gap_ev": 5.242, "bulk_modulus_gpa": 85.863, "shear_modulus_gpa": 39.831, "electronic_dielectric_constant": 3.66, "hse06_gap_between_levels_at_gamma_ev": 5.413, "failures": [], "structure_from_the_learned_potential": {"cubic_cell_side_angstrom": 10.931, "positions_angstrom": {"Hf": [[6.229, 2.372, 0.333], [10.291, 10.213, 5.128], [6.57, 9.38, 6.032], [6.299, 5.249, 5.428], [0.783, 0.482, 10.164], [9.307, 2.392, 5.41], [8.332, 3.656, 8.206], [0.921, 2.642, 3.291], [2.583, 5.994, 8.93], [4.025, 0.14, 9.695], [7.607, 7.838, 3.47], [4.355, 7.31, 2.956], [3.34, 3.725, 5.693], [5.773, 5.385, 9.184], [8.426, 3.309, 2.527], [3.765, 0.257, 6.117], [0.277, 7.343, 6.802], [5.982, 2.15, 4.81], [9.237, 0.303, 1.926], [3.1, 3.194, 10.786], [10.863, 3.756, 0.24]], "O": [[5.924, 8.96, 3.658], [2.223, 7.013, 2.858], [0.407, 0.736, 8.13], [0.603, 6.642, 8.845], [1.825, 1.003, 2.812], [8.426, 9.16, 5.008], [8.261, 1.665, 8.785], [5.79, 0.171, 5.369], [8.829, 4.385, 6.21], [10.344, 10.009, 3.155], [9.406, 6.916, 7.732], [0.029, 1.389, 4.747], [6.149, 7.349, 6.099], [3.999, 4.65, 9.83], [10.018, 3.954, 4.006], [3.963, 1.852, 4.924], [9.271, 0.502, 6.43], [0.435, 8.391, 4.848], [6.914, 3.74, 9.832], [4.327, 0.686, 7.864], [3.566, 8.112, 4.652], [4.602, 9.271, 6.734], [5.377, 3.569, 6.232], [7.262, 10.322, 7.628], [10.293, 2.471, 1.855], [3.939, 10.484, 2.713], [0.05, 5.864, 5.527], [2.606, 0.357, 0.419], [1.694, 9.434, 1.912], [10.337, 10.687, 0.384], [10.751, 2.253, 9.996], [4.474, 3.028, 1.387], [6.646, 4.015, 1.708], [4.822, 8.41, 1.309], [7.442, 3.613, 4.322], [9.398, 4.906, 1.277], [6.063, 1.27, 2.881], [7.904, 7.131, 1.667], [4.219, 5.692, 5.464], [6.105, 6.431, 3.655], [2.287, 1.878, 9.443], [9.641, 4.739, 9.372], [2.26, 2.107, 6.712], [7.717, 9.927, 2.126], [5.922, 6.942, 10.32], [2.211, 4.447, 7.391], [4.416, 6.351, 8.009], [7.472, 2.054, 6.49], [9.534, 7.013, 10.532], [8.629, 1.503, 3.651], [6.965, 5.098, 7.601], [10.84, 9.326, 7.182], [8.033, 1.84, 1.064], [8.533, 6.259, 4.459], [1.901, 10.396, 6.191], [1.616, 3.449, 1.314], [4.336, 5.592, 1.885], [4.732, 9.256, 9.742], [2.042, 3.877, 4.25], [10.384, 2.981, 7.281], [4.689, 2.057, 10.033], [10.442, 7.188, 2.073], [5.636, 0.235, 0.457], [1.451, 4.299, 9.804], [1.982, 10.034, 8.995], [3.223, 7.214, 10.373], [2.283, 7.336, 7.157], [5.029, 3.9, 3.854]], "Si": [[9.613, 5.222, 5.053], [9.264, 6.55, 1.122], [8.02, 0.787, 7.472], [9.948, 6.342, 9.123], [4.662, 7.936, 10.656], [5.096, 4.263, 2.297], [1.145, 10.319, 7.608], [2.554, 10.803, 1.994]], "Ta": [[4.057, 7.464, 6.326], [0.838, 8.152, 2.976], [5.817, 10.499, 2.225], [1.189, 2.845, 8.034]]}}, "structure_relaxed_by_dft": {"cubic_cell_side_angstrom": 10.906, "positions_angstrom": {"Hf": [[6.228, 2.36, 0.328], [10.293, 10.207, 5.132], [6.552, 9.359, 6.007], [6.288, 5.256, 5.413], [0.797, 0.465, 10.14], [9.288, 2.389, 5.403], [8.299, 3.635, 8.176], [0.917, 2.655, 3.272], [2.574, 5.978, 8.918], [4.025, 0.154, 9.661], [7.602, 7.844, 3.452], [4.328, 7.291, 2.96], [3.332, 3.723, 5.681], [5.76, 5.375, 9.159], [8.405, 3.297, 2.521], [3.738, 0.263, 6.076], [0.27, 7.326, 6.787], [5.972, 2.15, 4.797], [9.222, 0.295, 1.934], [3.093, 3.186, 10.766], [10.828, 3.743, 0.228]], "O": [[5.906, 8.952, 3.679], [2.195, 6.944, 2.856], [0.413, 0.737, 8.104], [0.596, 6.615, 8.834], [1.802, 1.0, 2.8], [8.406, 9.148, 4.996], [8.238, 1.654, 8.798], [5.787, 0.191, 5.36], [8.824, 4.377, 6.191], [10.342, 9.981, 3.158], [9.374, 6.893, 7.703], [0.041, 1.392, 4.742], [6.126, 7.333, 6.091], [3.997, 4.642, 9.809], [10.001, 3.944, 3.982], [3.952, 1.862, 4.892], [9.241, 0.501, 6.415], [0.421, 8.359, 4.859], [6.904, 3.744, 9.811], [4.312, 0.693, 7.821], [3.521, 8.103, 4.635], [4.569, 9.267, 6.687], [5.361, 3.573, 6.217], [7.231, 10.293, 7.618], [10.263, 2.448, 1.838], [3.933, 10.475, 2.74], [0.074, 5.838, 5.513], [2.614, 0.342, 0.421], [1.716, 9.384, 1.929], [10.334, 10.666, 0.402], [10.753, 2.242, 9.949], [4.467, 3.018, 1.379], [6.638, 4.004, 1.7], [4.825, 8.408, 1.317], [7.437, 3.603, 4.317], [9.369, 4.89, 1.276], [6.067, 1.274, 2.866], [7.842, 7.099, 1.653], [4.2, 5.691, 5.426], [6.092, 6.435, 3.651], [2.299, 1.856, 9.424], [9.621, 4.718, 9.356], [2.264, 2.091, 6.694], [7.703, 9.882, 2.138], [5.921, 6.935, 10.293], [2.206, 4.437, 7.379], [4.404, 6.322, 7.975], [7.467, 2.073, 6.512], [9.496, 7.0, 10.505], [8.618, 1.494, 3.65], [6.949, 5.087, 7.568], [10.796, 9.302, 7.188], [8.02, 1.818, 1.064], [8.529, 6.258, 4.437], [1.861, 10.374, 6.145], [1.605, 3.438, 1.316], [4.335, 5.589, 1.868], [4.728, 9.239, 9.705], [2.037, 3.887, 4.238], [10.356, 2.971, 7.268], [4.688, 2.063, 10.0], [10.375, 7.181, 2.082], [5.631, 0.23, 0.446], [1.456, 4.281, 9.791], [1.995, 10.005, 8.962], [3.221, 7.201, 10.357], [2.27, 7.333, 7.163], [5.027, 3.898, 3.843]], "Si": [[9.602, 5.215, 5.033], [9.214, 6.534, 1.119], [8.001, 0.776, 7.48], [9.914, 6.323, 9.101], [4.664, 7.929, 10.634], [5.089, 4.257, 2.286], [1.141, 10.286, 7.585], [2.546, 10.769, 2.0]], "Ta": [[4.035, 7.45, 6.316], [0.827, 8.112, 2.987], [5.803, 10.464, 2.218], [1.185, 2.829, 8.026]]}}, "run_times": ["melt and quench on the learned potential PET-MAD-S 1.6 (with VASP's single points, to correct its pressure), 6 runs (98 to 101 atoms): 4,607 to 9,638 s each on 4 vCPUs (AMD EPYC, Intel Xeon).", "r²SCAN+rVV10 relaxation in VASP, 6 runs (98 to 101 atoms): 383 to 902 s each on 16 vCPUs (AMD EPYC).", "r²SCAN response to a field in VASP, 4 runs (101 atoms): 1,234 to 3,467 s each on 16 vCPUs (AMD EPYC).", "r²SCAN+rVV10 force constants in VASP, 4 runs (101 atoms): 511 to 986 s each on 16 vCPUs (AMD EPYC, Intel Xeon).", "r²SCAN+rVV10 elastic constants in VASP, 5 runs (101 atoms): 902 to 1,671 s each on 16 vCPUs (AMD EPYC).", "HSE06 levels in VASP, 4 runs (101 atoms): 124 to 239 s each on 16 vCPUs (AMD EPYC, Intel Xeon).", "r²SCAN optical spectrum in VASP, 4 runs (101 atoms): 418 to 1,543 s each on 16 vCPUs (AMD EPYC, Intel Xeon).", "r²SCAN+rVV10 elastic constants in VASP, with no result: 1,369 s on 16 vCPUs (AMD EPYC)."]}